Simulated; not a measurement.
{"formula": "W7MoSe16", "space_group": "P-6m2", "property": "point defect", "of": {"defect": "Se on W's site", "site": ["W", "3k", 0.8327, 0.1673, 0.5]}, "method": {"name": "HSE06 supercell at one k-point, with the atoms held where r²SCAN+rVV10 left them after a search in PBEsol, and corrected for its size", "program": "VASP 6.6.1, with our DFT code for the band gap and the permittivities, and pydefect 0.10.1 for the correction", "known_error": "This sort of defect wasn't checked systematically, but donors' levels deeper than 0.1 eV were 0.3 eV from measured ones on average, and anion vacancies' 0.5 eV."}, "notes": ["Charges from +2 to −2 were calculated, in a supercell of 72 atoms whose images lie 11.4 Å apart. There, at one mean-value k-point, away from Γ, VASP relaxed 20 defect structures with PBEsol, and then, with r²SCAN+rVV10, the best at each charge that the defect held. A relaxation stops, often at its first step in the second functional, once it is predicted to gain under 4 meV more in the first or 8 meV in the second, and that gain is counted. One that runs out of steps may have up to 50 meV left. The size correction (after Kumagai and Oba) uses a static permittivity of 6.4 to 14.8 by axis. Of three sites it is on the one that is lowest at a charge of +2, by 0.00 and 0.00 eV in PBEsol. Its other charges were started only there, and on another site its levels may differ.", "Only the nearest neighbours are listed, so longer bonds may be left out."], "caution": "Some of these results are doubtful; see the notes after them.", "structure": {"cell": {"a": 6.602, "c": 13.143}, "sites": [["W", "1a", 0, 0, 0], ["W", "3j", 0.5, 0.5, 0], ["W", "3k", 0.8327, 0.1673, 0.5], ["Mo", "1d", "1/3", "2/3", 0.5], ["Se", "2g", 0, 0, 0.3737], ["Se", "2h", "1/3", "2/3", 0.1267], ["Se", "6n", 0.5001, 0.4999, 0.3734], ["Se", "6n", 0.8333, 0.1667, 0.1267]], "relaxed_in": "r²SCAN+rVV10", "starting_structure": "an ordered model of a disordered alloy, made by putting other elements into a structure from the Materials Project or the Crystallography Open Database and relaxing it with the learned potential PET-OMat"}, "values": {"host_band_gap_eV": 1.48, "stable_charges": [1, 0, -1], "transition_levels": [{"charges": "+1/0", "above_valence_band_eV": 0.06, "below_conduction_band_eV": 1.42}, {"charges": "0/-1", "above_valence_band_eV": 0.85, "below_conduction_band_eV": 0.63}]}, "ground_state": {"method": "r²SCAN+rVV10", "program": "our DFT code", "energy_above_hull_meV_per_atom": 0, "magnetic_order": "none"}, "notes_on_the_results": {"notes": ["VASP then ran HSE06 on four of the defect's structures and on the perfect cell, with the atoms held. Those are the states that were stable in r²SCAN or might become so, and the hybrid hasn't tested any other charge. The valence-band top is the perfect cell's highest level, moved by r²SCAN's step from its k-point to the true top, and the gap of 1.5 eV is HSE06's by our DFT code. These values leave out spin–orbit coupling, which narrows the ground state's gap by 0.07 eV.", "As the Fermi level rises through the gap, the defect's charge goes from +1 to 0, then −1. (+1/0) lies 0.06 eV above the valence-band top and 1.42 eV below the conduction-band bottom. (0/−1) lies 0.85 eV above the valence-band top and 0.63 eV below the conduction-band bottom.", "Counting from the valence-band top, the study from r²SCAN+rVV10's energies, in the same gap, has (+1/0) at 0.06 eV; (0/−1) at 0.81 eV; (−1/−2) at 1.39 eV.", "At a charge of +1, with one unpaired electron and 59% of the atoms' spin on one Mo and two W, it has 4 Se at 2.53 Å, 1 W at 2.79 Å and 1 Mo at 2.79 Å, where W had 6 Se at 2.53 Å (of which 2 Se are now 3.14 to 3.18 Å away), and lies 0.7 Å off the site. At a charge of 0, it has 4 Se at 2.53 Å, 1 W at 2.78 Å and 1 Mo at 2.78 Å, where W had 6 Se at 2.53 Å (of which 2 Se are now 3.13 to 3.15 Å away), and lies 0.7 Å off the site. At a charge of −1, with one unpaired electron and 62% of the atoms' spin on two W, it has 4 Se at 2.54 Å, 1 W at 2.78 Å and 1 Mo at 2.80 Å, where W had 6 Se at 2.53 Å (of which 2 Se are now 3.13 Å away), and lies 0.7 Å off the site.", "The level (+1/0) lies so near the valence-band top that the charge +1 may not be stable.", "The remaining notes are on the crystal's structure and ground state.", "At its size, the gap in r²SCAN+rVV10 is typically 20 to 40% too narrow, by our tests, and can be under half the real one."]}, "run_times": {"this_property": ["Our DFT code, r²SCAN single point, 2 runs (24 atoms): 18 s (32 k-points) and 41 s (108 k-points) on 4 vCPUs (AMD EPYC 9R45).", "Our DFT code, r²SCAN single point with band energies (24 atoms, 32 k-points, bands at 40 k-points): 27 s on 16 vCPUs (AMD EPYC).", "Our DFT code, r²SCAN single point with band energies, 3 runs (24 atoms): from 33 s (32 k-points, bands at 8 k-points) to 36 s (75 k-points, bands at 4 k-points) on 4 vCPUs (AMD EPYC), summing to 1.7 min.", "Our DFT code, HSE06 single point with band energies (24 atoms, 32 k-points, bands at 2 k-points): 2.4 min on 32 vCPUs (AMD EPYC).", "Our DFT code, r²SCAN DFPT Γ-point phonons, permittivity and Born charges with their ground state (24 atoms, 75 k-points, further k-points of its own for the field's response): 4.9 min on 16 vCPUs (AMD EPYC).", "pydefect, finite-size charge corrections, 21 runs: 2 to 3 s each on 4 vCPUs (AMD EPYC), summing to 50 s.", "Its runs, timed or not, include those on the perfect crystal, and the semilocal search for the defect's structures."]}}